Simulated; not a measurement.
{"title": "The residual resistivity of Al3Nb (D022) with a long-range order of 0.50", "composition, at.%": {"Al": 75.0, "Nb": 25.0}, "the perfect crystal": "Al3Nb (D022), I4/mmm (139)", "series": ["The residual resistivity of Al3Nb (D022) as it loses its order", "The residual resistivity of aluminides with a long-range order of about 0.5"], "method": "The Kubo–Greenwood formula, summed by our own script on the levels and velocities of plane-wave PAW DFT in VASP 6.6.1, in r²SCAN, PBEsol and LDA, all on structures that PBEsol relaxed at 400 eV on 2×2×2 k-points. Each method has one self-consistent run on each cell, on 8 other inequivalent k-points, at 400 eV, with a Gaussian smearing of 0.1 eV and the PBE PAW datasets Al and Nb_pv. The runs have no spin, and no moments were tried. A periodic cell conducts perfectly by itself, so each one's conductivity, as a mean over directions, was summed with an added scattering rate η of 0.1 to 0.5 eV (a Lorentzian's half width), and fitted to 1/(ρ + aη) + cη. The result is the cells' mean ρ, and the extrapolation is our own. The atoms are at rest, so it leaves out phonons, as well as grain boundaries, surfaces, spin–orbit coupling and localisation beyond the cell.", "structures found by": "Three supercells of different shapes each had 144 Al and 48 Nb sites. In each, 18 random atoms of each element swapped places. The long-range order is 1 less the shares of each element's sites that hold the other, so that 0 is random. Each cell was shaken and relaxed on the learned potential PET-MAD, and PBEsol then relaxed its atoms and its cell. The disorder is frozen in, and wasn't annealed. We didn't calculate whether the crystal would hold so much, or would hold it in this form, so a real film may instead have other defects, clusters or a second phase.", "our tests": "We compared about 680 of our results with about 3 defects for each 100 sites, in PBEsol, with the dilute limit by another method and program, which they needn't match exactly. In hosts with ample carriers, about 530 defects with no spin gave a median of 0.99 times that limit, with four fifths between 0.78 and 1.22 times, and all between 0.3 and 2.5. Another 70 weak scatterers, whose limit is under 5 µΩ·cm, gave 0.8 to 2.3 times, and 34 that were run with spin 0.2 to 1.9. In semimetals and other hosts with few carriers, 46 gave 0.1 to 3.3 times. That leaves out the cases that we call unresolved and ten whose guests lay in another place, and no larger amount was compared. The functionals share these errors, so their spread is no bound on them.", "lab check": "This method narrowly passed its lab check on crystals. r²SCAN (or PBEsol, for three with moments) was off by a factor of 1.32 on average, where our limit for passing is 1.35, against the measured residual resistivities of 21 crystals with 2 to 26% of vacancies or solutes. It gave 0.6 to 1.3 times the measured value, but 3.5 times for one nitride whose perfect crystal is unstable. It put in the right order all ten pairs that differ only in amount, and whose measured values differ by over 20%. None had interstitials or exchanged atoms, and none was of NiAl, TiN, Ru, Mo, Rh or Ir.", "doubts": ["Some of these results are doubtful; see the notes after them."], "results": {"r²SCAN": {"the residual resistivity, in µΩ·cm": 167, "the same from each cell alone, µΩ·cm": [170, 166, 166], "the same from η of 0.2 to 0.6 eV, µΩ·cm": 164, "the same for the perfect crystal, which should give zero, µΩ·cm": 36.5, "states at the Fermi level, per eV and atom": 0.42, "the perfect crystal's states there": 0.14, "energy over the perfect crystal, eV per atom": 0.265}, "PBEsol": {"the residual resistivity, in µΩ·cm": 160, "the same from each cell alone, µΩ·cm": [163, 158, 159], "the same from η of 0.2 to 0.6 eV, µΩ·cm": 158, "the same for the perfect crystal, which should give zero, µΩ·cm": 58.0, "states at the Fermi level, per eV and atom": 0.46, "the perfect crystal's states there": 0.15, "energy over the perfect crystal, eV per atom": 0.239}, "LDA": {"the residual resistivity, in µΩ·cm": 159, "the same from each cell alone, µΩ·cm": [162, 157, 158], "the same from η of 0.2 to 0.6 eV, µΩ·cm": 157, "the same for the perfect crystal, which should give zero, µΩ·cm": 56.7, "states at the Fermi level, per eV and atom": 0.46, "the perfect crystal's states there": 0.15, "energy over the perfect crystal, eV per atom": 0.246}}, "the methods' range, as % of their mean": 5, "each element's rough share of the states at the Fermi level within the atoms' spheres, in r²SCAN, %": {"Al": 20, "Nb": 80}, "the relaxed cells, in PBEsol": {"density, g/cm³": 4.45, "the perfect crystal's density, g/cm³": 4.6, "swelling over the perfect crystal with as many sites, % by volume (unsure by 0.5 points or more)": 3.5, "the largest principal strain of any cell against the perfect crystal, at equal volumes, % (unsure by up to 2 points)": 5.5, "rms move of the atoms from their sites, Å": 0.11, "shortest and typical distance from an atom of the first element to the nearest of the second, Å": {"Nb–Nb": [2.72, 2.86], "Nb–Al": [2.65, 2.75], "Al–Al": [2.68, 2.76]}}, "the first cell": {"vectors, Å": [[-7.949, 7.963, -8.202], [4.022, 11.976, 8.186], [11.915, 4.021, -8.159]], "atoms, Å": [["Al", 4.05, 11.99, -12.14], ["Al", -5.91, 7.93, -6.1], ["Al", 3.94, 13.88, -14.26], ["Al", -2.01, 9.99, -8.14], ["Al", 0.0, 10.07, -10.24], ["Al", 5.83, 3.97, -2.08], ["Al", -3.9, 7.91, -4.06], ["Al", -2.02, 7.92, -6.13], ["Al", -0.03, 5.92, -2.01], ["Al", -1.95, 7.9, -2.0], ["Al", -0.06, 7.94, -4.14], ["Al", -0.03, 10.01, -6.19], ["Al", 1.97, 10.06, -8.14], ["Al", 4.01, 10.02, -10.12], ["Al", 4.0, 15.92, -12.29], ["Al", -5.95, 11.88, -6.13], ["Al", 11.97, 9.96, -6.08], ["Al", 3.87, 5.93, -2.07], ["Al", 1.9, 7.95, -2.11], ["Al", 3.91, 7.93, -4.14], ["Al", 5.99, 7.93, -6.16], ["Al", 3.99, 9.94, -6.07], ["Al", 5.99, 10.04, -8.12], ["Al", 6.02, 12.0, -10.16], ["Al", -3.87, 12.04, -4.13], ["Al", -2.09, 11.99, -6.18], ["Al", 3.9, 6.06, 2.01], ["Al", -0.08, 13.83, -10.24], ["Al", 5.91, 7.9, -2.06], ["Al", 5.9, 5.89, -4.16], ["Al", 7.98, 7.85, -4.03], ["Al", 9.99, 7.88, -6.09], ["Al", 8.01, 10.0, -6.15], ["Al", 8.04, 8.01, -8.14], ["Al", 2.11, 14.03, -8.13], ["Al", 4.01, 14.0, -10.12], ["Al", 2.06, 15.93, -10.14], ["Al", -1.96, 10.07, -0.05], ["Al", -0.04, 10.0, -2.14], ["Al", -1.98, 10.04, -4.06], ["Al", -0.07, 12.04, -4.23], ["Al", 1.97, 12.06, -6.17], ["Al", 0.01, 14.01, -6.23], ["Al", -0.03, 12.08, -8.19], ["Al", 11.95, 11.96, -4.06], ["Al", 0.04, 10.0, 2.09], ["Al", 2.0, 10.02, 0.0], ["Al", 4.0, 9.97, -2.17], ["Al", 2.01, 11.97, -2.1], ["Al", 1.92, 10.03, -4.18], ["Al", 4.1, 14.06, -6.04], ["Al", 6.02, 14.01, -8.07], ["Al", 8.04, 14.12, -10.21], ["Al", 5.99, 16.02, -10.19], ["Al", 6.01, 14.0, -12.18], ["Al", 6.08, 18.07, -8.13], ["Al", -3.93, 13.99, -2.04], ["Al", 13.95, 12.05, -2.03], ["Al", 5.96, 17.91, -12.24], ["Al", 3.97, 7.99, 4.09], ["Al", 5.87, 8.06, 1.93], ["Al", 3.97, 9.96, 1.99], ["Al", 5.94, 10.0, -0.1], ["Al", 8.02, 9.92, -2.03], ["Al", 5.99, 11.91, -2.1], ["Al", 8.02, 11.91, -4.04], ["Al", 9.99, 11.98, -6.09], ["Al", 7.95, 14.02, -6.02], ["Al", 0.03, 16.01, -4.11], ["Al", 2.06, 15.99, -6.12], ["Al", 7.96, 9.93, 2.0], ["Al", 7.9, 7.91, -0.04], ["Al", 2.08, 17.94, -8.17], ["Al", 3.97, 17.94, -10.2], ["Al", -1.92, 13.95, -0.05], ["Al", 0.07, 14.01, -2.09], ["Al", 11.95, 15.98, -4.03], ["Al", 1.98, 11.97, 2.02], ["Al", 0.02, 13.93, 1.99], ["Al", 1.97, 13.97, -0.04], ["Al", 4.0, 13.92, -2.02], ["Al", 2.04, 15.98, -2.06], ["Al", 2.04, 14.02, -4.08], ["Al", 4.0, 15.96, -3.96], ["Al", 6.0, 16.01, -6.01], ["Al", 4.04, 18.03, -6.04], ["Al", 6.08, 21.93, -8.17], ["Al", -3.87, 17.98, -2.06], ["Al", 13.97, 15.92, -2.02], ["Al", 4.05, 11.97, 4.03], ["Al", 6.02, 11.93, 1.96], ["Al", 3.97, 13.93, 1.99], ["Al", 3.98, 12.0, 0.01], ["Al", 6.0, 13.92, -0.12], ["Al", 8.04, 13.93, -2.11], ["Al", 6.02, 16.01, -2.05], ["Al", 9.99, 16.04, -6.08], ["Al", 8.04, 18.05, -6.12], ["Al", -1.91, 18.04, -0.11], ["Al", -0.03, 18.01, -2.1], ["Al", 5.99, 12.01, 6.12], ["Al", 7.89, 11.98, 3.99], ["Al", 9.93, 12.06, 2.06], ["Al", 9.97, 13.97, -0.04], ["Al", 11.99, 13.96, -2.04], ["Al", 10.0, 16.01, -2.01], ["Al", 9.96, 14.02, -4.04], ["Al", 6.07, 20.05, -6.09], ["Al", 4.05, 21.93, -6.1], ["Al", 7.97, 8.02, -12.13], ["Al", 1.97, 15.96, 1.98], ["Al", -3.97, 6.01, -6.18], ["Al", 0.03, 16.01, -0.09], ["Al", 2.03, 17.97, -0.08], ["Al", 4.03, 17.99, -2.06], ["Al", 1.95, 20.06, -2.1], ["Al", 2.03, 17.98, -4.09], ["Al", 9.93, 5.94, -8.2], ["Al", 0.04, 1.93, -2.08], ["Al", -1.93, 3.95, -1.99], ["Al", 1.99, 13.89, 4.09], ["Al", -0.07, 3.89, -4.17], ["Al", 5.91, 15.97, 1.98], ["Al", -0.05, 6.02, -6.18], ["Al", 4.0, 15.92, 0.0], ["Al", 5.92, 18.0, -0.02], ["Al", 8.06, 18.02, -2.02], ["Al", 2.0, 8.09, -10.22], ["Al", 6.0, 18.04, -4.05], ["Al", 8.08, 20.02, -4.0], ["Al", 10.05, 20.03, -6.14], ["Al", 8.07, 22.05, -6.12], ["Al", 8.15, 20.07, -8.17], ["Al", -5.95, 9.87, -8.07], ["Al", 3.86, 1.99, -2.08], ["Al", 1.93, 3.9, -2.05], ["Al", 3.84, 3.98, -4.18], ["Al", 5.93, 3.9, -6.23], ["Al", 3.87, 6.0, -6.14], ["Al", 7.9, 16.05, 0.01], ["Al", 6.0, 5.98, -8.11], ["Al", 11.95, 17.95, -1.95], ["Al", 2.04, 11.94, -14.26], ["Al", 8.0, 5.93, -6.13], ["Nb", 11.89, 4.07, -8.16], ["Nb", 9.74, 14.02, 4.02], ["Nb", -3.96, 9.93, -5.96], ["Nb", -3.95, 8.03, -8.2], ["Nb", 10.07, 9.94, -8.03], ["Nb", -1.97, 5.85, -4.12], ["Nb", 1.92, 8.02, -6.15], ["Nb", -0.09, 7.99, -8.3], ["Nb", 2.02, 12.0, -10.1], ["Nb", 2.17, 10.02, -12.23], ["Nb", 0.06, 3.77, 0.03], ["Nb", 1.92, 5.95, -0.03], ["Nb", 1.84, 5.9, -4.09], ["Nb", 3.91, 8.0, -8.12], ["Nb", 7.99, 9.98, -10.09], ["Nb", 5.99, 9.95, -12.22], ["Nb", -4.08, 11.82, -8.17], ["Nb", 5.82, 5.99, 0.02], ["Nb", 2.03, 13.98, -12.2], ["Nb", -1.92, 12.14, -2.14], ["Nb", 1.96, 7.98, 2.15], ["Nb", -0.01, 8.14, 0.01], ["Nb", 3.94, 11.98, -4.15], ["Nb", 6.03, 11.98, -5.97], ["Nb", 4.07, 12.06, -8.02], ["Nb", 3.87, 8.09, -0.11], ["Nb", 6.12, 9.77, -4.11], ["Nb", 7.99, 12.13, -8.12], ["Nb", 10.01, 11.95, -2.13], ["Nb", 9.92, 9.81, -4.09], ["Nb", -1.91, 15.88, -2.05], ["Nb", -1.94, 14.09, -4.3], ["Nb", 0.04, 11.9, -0.06], ["Nb", 4.15, 16.08, -8.07], ["Nb", 2.12, 10.05, 4.06], ["Nb", 6.0, 14.03, -3.99], ["Nb", 8.02, 16.08, -4.09], ["Nb", 7.94, 15.99, -8.09], ["Nb", 5.94, 9.98, 4.03], ["Nb", 7.88, 14.0, 1.83], ["Nb", 8.06, 11.89, -0.05], ["Nb", 3.99, 20.04, -4.04], ["Nb", 4.07, 19.96, -8.13], ["Nb", 5.94, 13.95, 3.99], ["Nb", 6.03, 8.03, -10.02], ["Nb", 10.07, 18.09, -4.07], ["Nb", 7.84, 3.94, -4.16], ["Nb", 12.04, 15.9, 0.07]]}, "notes_on_the_results": {"doubts": ["The perfect crystal should give zero, but gives 37 µΩ·cm in r²SCAN, 58 µΩ·cm in PBEsol and 57 µΩ·cm in LDA, as the fit can take low transitions between a crystal's own bands for scattering. But these cells' spectrum in PBEsol is flat on average up to 0.3 eV, and each method's value is within 10% of what its lowest 0.05 eV gives with no fit, so the fit probably doesn't err so here.", "The perfect crystal has few or slow carriers, which so few k-points sample poorly, so with few or weak defects the value may be off severalfold.", "A cell changed its shape by 6%, which a film's surroundings might not allow."]}, "run_times": ["relaxations with the learned potential PET-MAD, and not DFT, 4 runs (192 atoms): 24 to 31 s each on 4 vCPUs (Intel Xeon).", "PBEsol relaxation, in VASP, 4 runs (192 atoms): 387 to 2,455 s each on 32 vCPUs (AMD EPYC, Intel Xeon).", "r²SCAN single point with optical matrix elements, in VASP, 6 runs (192 atoms): 1,126 to 5,400 s each on 32 vCPUs (AMD EPYC, Intel Xeon).", "PBEsol single point with optical matrix elements, in VASP, 6 runs (192 atoms): 732 to 1,516 s each on 32 vCPUs (AMD EPYC, Intel Xeon).", "LDA single point with optical matrix elements, in VASP, 6 runs (192 atoms): 772 to 1,513 s each on 32 vCPUs (AMD EPYC, Intel Xeon)."]}